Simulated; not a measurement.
{"formula": "Hf3RhIr2Al3", "space_group": "P-62m", "property": "Mössbauer parameters", "of": {"nucleus": "193Ir"}, "method": {"name": "r²SCAN", "program": "dft", "known_error": "These runs use's own PAW data, which differ from the ground state's."}, "notes": ["Spin–orbit coupling is left out, which can move the gradients at and beside Hf and Ir. In our tests it moved some heavy elements' by next to nothing, and Bi's in Bi₂Se₃ by over half."], "structure": {"cell": {"a": 7.197, "c": 3.391}, "sites": [["Hf", "3f", 0.4033, 0, 0], ["Rh", "1a", 0, 0, 0], ["Ir", "2d", "1/3", "2/3", 0.5], ["Al", "3g", 0.7404, 0, 0.5]], "relaxed_in": "r²SCAN", "starting_structure": "a calculated one from the Open Quantum Materials Database"}, "values": {"sites": {"Ir": {"isomer_shift_mm_per_s": 1.83, "quadrupole_splitting_mm_per_s": 6.56, "Vzz_1e21_V_per_m2": 42.5, "asymmetry": 0, "Vzz_axis": "along c"}}}, "ground_state": {"method": "r²SCAN", "program": "dft", "energy_above_hull_meV_per_atom": 1, "magnetic_order": "none"}, "notes_on_the_results": {"notes": ["The parameters are for atoms at rest. Velocities are for the γ ray of 73 keV. The splitting has the sign of eQVzz, for the ground level's tabulated quadrupole moment Q of +751 mb (Stone, IAEA, INDC(NDS)-0833, 2021).", "By Löwdin's projections in the DFT code, Ir's d orbitals hold 8.00 electrons, and dxy + dx²−y² − (dxz + dyz)/2 − dz² is +0.01, with z along the axis of Vzz. These counts move charge from anions to cations, so they compare only between sites with like neighbours, and to about 0.03 electron. A positive imbalance makes Vzz more positive, but uneven p orbitals, which aren't counted, often outweigh it.", "The isomer shift is against Ir metal, from the density at the nucleus by a straight line that is fitted to the measured shifts of 7 sites. So few sites make the known error itself unsure, and five of them are complex ions, which we calculated in salts of our own choice."]}, "run_times": {"this_property": ["r²SCAN single point with electric field gradients (9 atoms, 3,456 k-points): 2.3 min on 4 vCPUs (Intel Xeon).", "r²SCAN single point with electric field gradients on a coarser k-mesh as a check (9 atoms, 1,539 k-points): 50 s on 4 vCPUs (Intel Xeon).", "r²SCAN single point (9 atoms, 686 k-points): 35 s on 4 vCPUs (AMD EPYC).", "Together these used 15 vCPU-minutes."]}}